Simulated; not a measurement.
{"formula": "MgNi2Bi4", "space_group": "Cmcm", "property": "vacancy", "of": {"defect": "Bi vacancy", "site": ["Bi", "8f", 0, 0.4358, 0.6173], "charge": 0}, "method": {"name": "r²SCAN+rVV10 supercell, relaxed in a fixed cell", "program": "dft", "known_error": "In 25 pure metals the vacancy's energy was 0.3 eV from the measured one on average and up to 1.1 eV off; no alloy or metallic compound was checked, and of magnetic compounds only two oxides, whose O vacancies were 0.3 and 0.9 eV too high."}, "notes": ["It is in a supercell of 70 atoms that repeats every 12.0 Å.", "In the compound the chemical potential of Bi is at most its element's, and wherever it is lower, the vacancy costs less by as much.", "An element's sites are numbered in the order in which the structure lists them.", "The values leave out spin–orbit coupling."], "values": {"formation_energy_with_its_atom_put_in_its_element_eV": 1.37, "the_same_with_no_atom_moved_eV": 1.71, "element_as": "rhombohedral Bi (space group R-3m)", "change_of_net_moment_muB": 0.0}, "structure": {"cell": {"a": 3.997, "b": 13.25, "c": 12.659}, "sites": [["Mg", "4c", 0, 0.2032, 0.25], ["Ni", "4c", 0, 0.0106, 0.25], ["Ni", "4c", 0, 0.3957, 0.25], ["Bi", "8f", 0, 0.1581, 0.6191], ["Bi", "8f", 0, 0.4358, 0.6173]], "relaxed_in": "r²SCAN+rVV10", "starting_structure": "a calculated one from the Open Quantum Materials Database"}, "ground_state": {"method": "r²SCAN+rVV10", "program": "dft", "energy_above_hull_meV_per_atom": 0, "magnetic_order": "none"}, "notes_on_the_results": {"notes": ["Of the sites that DFT relaxed, the cheapest is Bi2. The energy with no atom moved is rough, since it adds the gain by relaxing as found on the relaxation's coarser k-points.", "Relaxing moves the nearest atoms: 3 Ni by 0.16 Å outwards on average; 2 Mg by 0.19 Å inwards.", "The final run's finer k-points raised the vacancy's energy by 0.08 eV, which is included. A learned potential (PET-OMat) gave DFT its first guesses, and found no other low minimum by pushing the atoms around this vacancy. Also relaxed: Bi1, 0.02 eV higher (its largest move is Bi's 0.19 Å)."]}, "run_times": {"this_property": ["The learned potential PET-OMat, relaxations of a supercell with a vacancy (69 atoms, 2 defect positions): 62 s on 16 vCPUs (AMD EPYC).", "r²SCAN+rVV10 relaxation in a fixed cell, 3 runs (16 k-points): from 89 s to 2.0 min (both of those: 69 atoms, 5 steps) on 16 vCPUs (AMD EPYC), summing to 5.2 min.", "r²SCAN+rVV10 single point, 9 runs: from 17 s (14 atoms, 450 k-points) to 4.7 min (69 atoms, 90 k-points) on 16 vCPUs (AMD EPYC), summing to 21 min.", "r²SCAN+rVV10 single point (14 atoms, 80 k-points): 21 s on 4 vCPUs (AMD EPYC).", "Together these used 7.2 vCPU-hours.", "Its runs, timed or not, include those on the perfect crystal, but not any shared ones behind its element's energy."]}}